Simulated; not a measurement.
{"formula": "CaSe2O6", "space_group": "P2_1/c", "property": "relaxed structure and formation energy", "method": {"name": "r²SCAN", "program": "dft", "known_error": "On oxides and halides in our tests, it missed measured formation enthalpies by 0.07 eV per atom and volumes by 1% on average. Its competing phases and elements may have used any of our builds. Put on one zero, their energies agreed within 0.13 meV per atom in nine of ten, but about one magnetic run in fifty ended in another state."}, "notes": ["A learned potential took the relaxation's first steps, and DFT finished it. No distortion of lower symmetry was looked for, except any that an order of spins or orbitals brings, so the crystal may be unstable against one.", "The hull is built from a list of measured and predicted phases of these elements, in the same method. Most of those were relaxed by a learned potential and then loosely by DFT, which in a few left the potential's cell as it was.", "A label such as Se1 counts that element's sites, in the structure's order.", "The formation energy is relative to fcc Ca, trigonal Se and O₂ molecules.", "Our list of phases has no other structure of this formula, so none was compared.", "The relaxed crystal is itself among the listed phases, one from the Materials Project.", "The gap in r²SCAN is typically 20 to 30% too narrow, by our tests."], "values": {"formation_energy_eV_per_atom": -1.394, "energy_above_hull_meV_per_atom": 51, "cohesive_energy_eV_per_atom": 4.08, "band_gap_eV": 3.97, "gap_is_direct": false, "least_direct_gap_eV": 4.19, "density_g_per_cm3": 3.24, "volume_Å3_per_atom": 16.75, "magnetic_order": "none", "dimensions_of_bonding": 3, "is_polar": false, "nearest_neighbours_Å": {"Se–O": 1.62, "Ca–O": 2.28}, "neighbours": {"Ca": "6 O at 2.28 to 2.40 Å [CaO₆ octahedron, angles 76 to 114°]", "Se1": "4 O at 1.62 to 1.73 Å [SeO₄ tetrahedron, angles 99 to 115°]", "Se2": "3 O (1 at 1.64, 1 at 1.67 and 1 at 1.92 Å, the nearest two 104° apart)", "O1, O2, O4 and O5": "1 Se at 1.62 to 1.64 Å and 1 Ca at 2.28 to 2.37 Å", "O3": "1 Se at 1.67 Å and 2 Ca at 2.37 and 2.40 Å", "O6": "2 Se at 1.73 and 1.92 Å (132° apart)"}, "shortest_distances_of_other_pairs_Å": {"Ca–Ca": 3.75}, "lowest_mixture_of_other_formulas": [{"formula": "CaSeO4", "space_group": "Cmce", "share_of_atoms": 0.667, "formation_energy_eV_per_atom": -1.815, "structure_is_from": "the Materials Project"}, {"formula": "SeO2", "space_group": "P4_2/mbc", "share_of_atoms": 0.333, "formation_energy_eV_per_atom": -0.705, "structure_is_from": "the Materials Project"}], "energy_above_that_mixture_meV_per_atom": 51}, "structure": {"cell": {"a": 6.961, "b": 12.671, "c": 8.421, "beta": 125.73}, "sites": [["Ca", "4e", 0.1111, 0.0878, 0.2166], ["Se", "4e", 0.2293, 0.1403, 0.859], ["Se", "4e", 0.3937, 0.6684, 0.7613], ["O", "4e", 0.0359, 0.2296, 0.7126], ["O", "4e", 0.1515, 0.0226, 0.7669], ["O", "4e", 0.1879, 0.5765, 0.6288], ["O", "4e", 0.3035, 0.1511, 0.0812], ["O", "4e", 0.3966, 0.1049, 0.5437], ["O", "4e", 0.4979, 0.1728, 0.9025]], "relaxed_in": "r²SCAN", "before_relaxation": {"source": "a calculated one from the Alexandria database", "space_group": "P2_1/c", "cell": {"a": 7.189, "b": 12.835, "c": 8.653, "beta": 126.48}, "sites": [["Ca", "4e", 0.1157, 0.0872, 0.2146], ["Se", "4e", 0.2202, 0.1406, 0.8557], ["Se", "4e", 0.4048, 0.6657, 0.7624], ["O", "4e", 0.0343, 0.2332, 0.7126], ["O", "4e", 0.1304, 0.0238, 0.7594], ["O", "4e", 0.1921, 0.5771, 0.6268], ["O", "4e", 0.2994, 0.1513, 0.0787], ["O", "4e", 0.3951, 0.1002, 0.5415], ["O", "4e", 0.4892, 0.1674, 0.901]]}}, "notes_on_the_results": {"notes": ["Through its 6 O, Ca shares an edge with 1 Ca, and corners with 6 Se. Through its 4 O, Se1 shares corners with 3 Ca and 1 Se (Se–O–Se 132°). Through its 3 O, Se2 shares corners with 3 Ca and 1 Se (Se–O–Se 132°).", "No moments survive from a start with parallel spins.", "The band gap is indirect, from Γ to the zone-boundary point k = (0.5, 0, 0). The least direct gap lies at a point near k = (0.38, 0, −0.75). Here k is in the reciprocal axes of the conventional cell."]}, "run_times": {"relaxation_and_ground_state": ["The learned potential PET-MAD, first guess at the structure, which DFT may not use (36 atoms): 18 s on 4 vCPUs (AMD EPYC).", "r²SCAN single point, 2 runs (36 atoms): 17 s (18 k-points, spin-polarised) and 23 s (90 k-points) on 16 vCPUs (AMD EPYC).", "r²SCAN relaxation (36 atoms, 18 k-points, 7 steps): 10 s on 16 vCPUs (AMD EPYC).", "r²SCAN single point with band energies, 2 runs (36 atoms, 18 k-points): 16 s (bands at 20 k-points) and 29 s (bands at 60 k-points) on 16 vCPUs (AMD EPYC).", "Together these used 27 vCPU-minutes."]}}